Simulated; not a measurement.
{"formula": "MgCd3O4", "space_group": "Cmmm", "property": "refractive index and optical absorption", "method": {"name": "r²SCAN by independent particles, moved to HSE06's gap, without excitons, local fields, phonons or spin–orbit coupling", "program": "dft", "known_error": "In our tests on 54 crystals with direct gaps over 1.2 eV, it missed the refractive index measured below the gap by 3% on average, while Abbe numbers were about a quarter too high, and absorption near the edge was often only half the measured."}, "notes": ["The onsets share the error of HSE06's gap. In our tests on 31 oxides and halides of Zn, Cd, Ga, In, Ge, Sn or Sb, HSE06's gap was nearly always narrower than the measured one, by 0.55 eV on average.", "The remaining notes are on the crystal's structure and ground state.", "The gap of an oxide of Zn, Cd, In or tetravalent Sn in r²SCAN is often half the real one."], "caution": "Some of these results are doubtful; see the notes after them.", "values": {"refractive_index_at_long_wavelengths": 2.13, "electronic_permittivity": 4.54, "refractive_index_at_589_nm": 2.24, "refractive_index_at_589_nm_by_polarisation": {"along a": 2.25, "along b": 2.23, "along c": 2.23}, "birefringence_at_long_wavelengths": 0.022, "birefringence_at_589_nm": 0.026, "abbe_number": null, "onset_of_direct_absorption_at_1_per_μm_eV": 2.85, "onset_above_band_gap_eV": 1.52, "onset_of_direct_absorption_at_10_per_μm_eV": 3.34, "direct_absorption_at_589_nm_per_μm": 0.053, "efficiency_of_an_ideal_solar_cell_0.5_μm_thick_by_direct_absorption_percent": 4.0}, "structure": {"cell": {"a": 6.524, "b": 9.219, "c": 3.245}, "sites": [["Mg", "2a", 0, 0, 0], ["Cd", "2b", 0.5, 0, 0], ["Cd", "4f", 0.25, 0.25, 0.5], ["O", "4h", 0.2318, 0, 0.5], ["O", "4i", 0, 0.237, 0]], "relaxed_in": "r²SCAN", "starting_structure": "a guess, made by putting other elements into another crystal's structure, and relaxing or resizing it with learned potentials"}, "ground_state": {"method": "r²SCAN", "program": "dft", "energy_above_hull_meV_per_atom": 61, "magnetic_order": "none"}, "notes_on_the_results": {"notes": ["Every transition is moved up by 0.82 eV, which makes the least direct gap 1.33 eV, as in HSE06. That is also its band gap.", "The transition across r²SCAN's least direct gap, at Γ, is forbidden or nearly so: its Kane energy 2|p|²/m is under 0.01 eV. The first transition at that point whose mean Kane energy is 1 eV or more lies 1.54 eV higher.", "Direct absorption that is under 1 per μm, but can still matter in a thick piece, begins at the least direct gap of 1.33 eV.", "The polarisations' onsets lie close together: their spread, from where one reaches 1 per μm to where all do, is 0.03 eV.", "Up to 8 eV, the mean ε₂, smoothed, has peaks of 2.9 at 4.7 eV and 3.3 at 6.2 eV.", "Light of 589 nm lies above the direct gap, so the index there is the real part of a complex one, which we haven't tested and which can change fast with the wavelength. The mean index rises by 0.1114 from 656 to 486 nm, for an Abbe number of 11.1, which doesn't count, since the crystal absorbs at or near those wavelengths.", "Sunlight (AM1.5G) offers 35.2 mA/cm² above the band gap of 1.33 eV, of which a film 500 nm thick on a mirror, with no reflection at its front, absorbs 4.4. With only the radiative loss of a perfect absorber with that gap, a film's efficiency would be 4.0%. That is as uncertain as the absorption near the edge.", "The shift exceeds the gap that it corrects, so the strength of the absorption near the edge is uncertain.", "The remaining notes are on the crystal's structure and ground state.", "Learned potentials relaxed some other structures of this formula and put them higher, and DFT didn't calculate them, so one may still be lower."]}, "run_times": {"this_property": ["HSE06 single point with band energies (8 atoms, 150 k-points, bands at 3 k-points): 13 s on 16 vCPUs (AMD EPYC).", "r²SCAN single point with independent-particle optics, 2 runs (8 atoms, 336 k-points): 10 s (1 k-point for the optics, 11 empty bands) and 3.0 min (23 empty bands) on 4 vCPUs (AMD EPYC).", "Together these used 16 vCPU-minutes."]}}